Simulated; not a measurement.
{"formula": "Cu2GeS3", "space_group": "Cc", "property": "relaxed structure and ground state", "method": {"name": "r²SCANh", "program": "dft", "in_general": "The crystal is relaxed with density functional theory in a plane-wave PAW code, using r²SCANh, a hybrid of r²SCAN with a tenth of exact exchange, with spin. DFT starts from a learned potential's guess (PET-MAD or PET-OMat) where that lies near the starting structure, and from the starting structure too where the guess goes far. A few collinear magnetic orders are tried wherever a moment survives, and the relaxation keeps the starting symmetry unless such an order lowers it. All this is at 0 K, for perfectly ordered crystals, without zero-point energy, spin–orbit coupling, a Hubbard U or long-range dispersion forces. Here r²SCAN relaxes each crystal first and searches its magnetic orders. r²SCANh then relaxes it again on a coarser k-mesh, and its energy is corrected to the usual mesh by the change that r²SCAN shows between the two. That leaves an error of about 2 meV per atom in an insulator, and up to 20 in a metal. Where both functionals give a crystal no moments and a gap of over 0.15 eV, and r²SCAN shows that the coarser mesh displaces its structure, that is corrected in the same way."}, "values": {"volume_Å3_per_atom": 18.27, "density_g_per_cm3": 4.48, "formation_energy_eV_per_atom": -0.446, "band_gap_eV": 1.17, "least_direct_gap_eV": 1.17, "magnetic_order": "none"}, "structure": {"cell": {"a": 6.421, "b": 11.234, "c": 6.422, "beta": 108.77}, "sites": [["Cu", "4a", 0, 0.0858, 0], ["Cu", "4a", 0.0042, 0.2522, 0.4989], ["Ge", "4a", 0.0216, 0.4132, 0.0194], ["S", "4a", 0.3822, 0.0807, 0.1362], ["S", "4a", 0.3815, 0.2448, 0.6241], ["S", "4a", 0.3819, 0.4158, 0.1223]], "relaxed_in": "r²SCANh", "starting_structure": "a calculated one from the Materials Project", "before_relaxation": {"space_group": "Cc", "cell": {"a": 6.418, "b": 11.203, "c": 6.44, "beta": 109.07}, "sites": [["Cu", "4a", 0, 0.085, 0], ["Cu", "4a", 0.0053, 0.2519, 0.5002], ["Ge", "4a", 0.0206, 0.4126, 0.0192], ["S", "4a", 0.3801, 0.0823, 0.1335], ["S", "4a", 0.3818, 0.2471, 0.6272], ["S", "4a", 0.3846, 0.4156, 0.1247]]}}, "notes_on_the_results": {"notes": ["Relaxed Cu₂GeS₃: space group Cc, 12 atoms in the primitive cell, 18.27 Å³ per atom, 4.48 g/cm³", "Neighbours: Cu1 has 4 S (2 at 2.29, 1 at 2.30 and 1 at 2.33 Å) [CuS₄ tetrahedron, angles 106 to 113°]. Cu2 has 4 S (2 at 2.28, 1 at 2.29 and 1 at 2.32 Å) [CuS₄ tetrahedron]. Ge has 4 S (2 at 2.19, 1 at 2.31 and 1 at 2.33 Å) [GeS₄ tetrahedron, angles 105 to 115°]. S1 has 2 Ge at 2.31 and 2.33 Å and 2 Cu at 2.32 and 2.33 Å. S2 has 1 Ge at 2.19 Å and 3 Cu (1 at 2.28 and 2 at 2.29 Å). S3 has 1 Ge at 2.19 Å and 3 Cu (1 at 2.28, 1 at 2.29 and 1 at 2.30 Å). The shortest Cu–Ge distance is 3.59 Å, Cu–Cu 3.66 Å and Ge–Ge 3.76 Å.", "Formation energy: −0.446 eV per atom, from fcc Cu (space group Fm-3m), Ge (space group Fd-3m) and orthorhombic S₈ (space group Fddd).", "Magnetism: no moments. No lower state with moments came from a search in r²SCAN, or from a start with high spins in r²SCANh.", "r²SCAN had relaxed the crystal to 18.28 Å³ per atom.", "Band gap (r²SCANh): 1.17 eV, direct, at Γ. On this structure r²SCAN's gap is 0.54 eV, and direct."]}, "run_times": {"this_calculation": ["r²SCAN single point, 5 runs (12 atoms): from 7 s (36 k-points) to 53 s (192 k-points) on 4 vCPUs, summing to 2.2 min.", "r²SCAN relaxation (12 atoms, 100 k-points, 4 steps): 6 s on 16 vCPUs (AMD EPYC).", "r²SCANh single point, 3 runs (12 atoms): from 23 s (80 k-points) to 38 s (36 k-points, spin-polarised) on 16 vCPUs (AMD EPYC), summing to 86 s.", "r²SCANh single point, 2 runs (12 atoms, 36 k-points): 83 s (spin-polarised) and 92 s on 16 vCPUs.", "PBEsol+U single point (12 atoms, 18 k-points, spin-polarised): 16 s on 4 vCPUs (AMD EPYC).", "r²SCANh relaxation (12 atoms, 36 k-points, 6 steps): 44 s on 16 vCPUs (AMD EPYC).", "r²SCAN single point with band energies (12 atoms, 108 k-points, bands at 193 k-points): 17 s on 16 vCPUs (AMD EPYC).", "r²SCAN single point with band energies (12 atoms, 108 k-points, bands at 20 k-points): 38 s on 4 vCPUs (AMD EPYC).", "r²SCANh single point with band energies (12 atoms, 80 k-points, bands at 3 k-points): 39 s on 16 vCPUs (AMD EPYC).", "Together these used 1.8 vCPU-hours."]}}